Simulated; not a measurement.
{"formula": "Nb4P3", "space_group": "Cmcm", "property": "relaxed structure and formation energy", "method": {"name": "r²SCAN", "program": "dft", "known_error": "On compounds other than oxides and halides in our tests, it missed measured formation enthalpies by 0.06 eV per atom and volumes by 1.6% on average. Its competing phases and elements may have used any of our builds. Put on one zero, their energies agreed within 0.13 meV per atom in nine of ten, but about one magnetic run in fifty ended in another state."}, "notes": ["A learned potential took the relaxation's first steps, and DFT finished it. No distortion of lower symmetry was looked for, except any that an order of spins or orbitals brings, so the crystal may be unstable against one.", "The hull is built from a list of measured and predicted phases of these elements, in the same method. Most of those were relaxed by a learned potential and then loosely by DFT, which in a few left the potential's cell as it was.", "In our tests the cohesive energies of 22 transition metals missed by 0.4 eV per atom on average, and a compound carries its elements' errors in proportion.", "The states at the Fermi level are averaged over about 0.1 eV.", "A label such as Nb1 counts that element's sites, in the structure's order.", "The formation energy is relative to bcc Nb and black P (measured enthalpies usually start from red P or else from white P, which lies higher).", "Our list of phases has no other structure of this formula, so none was compared."], "structure": {"cell": {"a": 3.449, "b": 14.185, "c": 18.37}, "sites": [["Nb", "4a", 0, 0, 0], ["Nb", "4c", 0, 0.0589, 0.25], ["Nb", "8f", 0, 0.2623, 0.1611], ["Nb", "8f", 0, 0.3317, 0.5292], ["Nb", "8f", 0, 0.4658, 0.1215], ["P", "4c", 0, 0.4177, 0.25], ["P", "4c", 0, 0.6957, 0.25], ["P", "8f", 0, 0.0977, 0.1176], ["P", "8f", 0, 0.1575, 0.5762]], "relaxed_in": "r²SCAN", "before_relaxation": {"source": "a guess, made by putting other elements into another crystal's structure, and relaxing or resizing it with learned potentials", "space_group": "Cmcm", "cell": {"a": 3.433, "b": 14.307, "c": 18.278}, "sites": [["Nb", "4a", 0, 0, 0], ["Nb", "4c", 0, 0.0537, 0.25], ["Nb", "8f", 0, 0.2596, 0.1596], ["Nb", "8f", 0, 0.3314, 0.5283], ["Nb", "8f", 0, 0.4661, 0.1211], ["P", "4c", 0, 0.4122, 0.25], ["P", "4c", 0, 0.6912, 0.25], ["P", "8f", 0, 0.0966, 0.1173], ["P", "8f", 0, 0.1572, 0.578]]}}, "values": {"formation_energy_eV_per_atom": -1.015, "energy_above_hull_meV_per_atom": 22, "cohesive_energy_eV_per_atom": 6.14, "band_gap_eV": 0.0, "states_at_fermi_level_per_eV_per_atom": 0.44, "unenhanced_sommerfeld_coefficient_mJ_per_K2_per_mol_of_atoms": 1.03, "density_g_per_cm3": 6.87, "volume_Å3_per_atom": 16.05, "magnetic_order": "none", "dimensions_of_bonding": 3, "is_polar": false, "nearest_neighbours_Å": {"Nb–P": 2.46}, "neighbours": {"Nb1": "4 P (2 at 2.57 and 2 at 2.64 Å) and 10 Nb (4 at 2.86, 4 at 2.99 and 2 at 3.45 Å)", "Nb2": "6 P (2 at 2.49, 2 at 2.60 and 2 at 2.64 Å) and 8 Nb (4 at 3.21, 2 at 3.32 and 2 at 3.45 Å) [NbP₆ octahedron, angles 81 to 100°]", "Nb3": "6 P at 2.47 to 2.74 Å and 7 Nb at 2.98 to 3.45 Å [NbP₆ octahedron, uneven bonds, angles 82 to 103°]", "Nb4": "5 P (2 at 2.57, 2 at 2.60 and 1 at 2.62 Å) and 10 Nb at 2.99 to 3.45 Å", "Nb5": "5 P (1 at 2.46, 2 at 2.55 and 2 at 2.59 Å) and 9 Nb at 2.86 to 3.45 Å", "P1": "6 Nb (2 at 2.46, 2 at 2.64 and 2 at 2.74 Å)", "P2": "6 Nb (4 at 2.56 and 2 at 2.60 Å)", "P3": "7 Nb at 2.47 to 2.57 Å", "P4": "8 Nb at 2.59 to 2.64 Å"}, "lowest_mixture_of_other_formulas": [{"formula": "Nb5P3", "space_group": "Pnma", "share_of_atoms": 0.571, "formation_energy_eV_per_atom": -0.985, "structure_is_from": "the Materials Project"}, {"formula": "NbP", "space_group": "I4_1md", "share_of_atoms": 0.429, "formation_energy_eV_per_atom": -1.107, "structure_is_from": "the Materials Project"}], "energy_above_that_mixture_meV_per_atom": 22}, "notes_on_the_results": {"notes": ["Through its 4 to 6 P, each Nb shares faces with 0 to 3 Nb, edges with 5 to 11 Nb, and corners with 10 to 16 Nb (Nb–P–Nb 123 to 150°).", "The relaxed crystal is itself among the listed phases, one built by analogy with a form of Nb₄As₃.", "No lower state came from starting with parallel spins."]}, "run_times": {"relaxation_and_ground_state": ["The learned potential PET-MAD, first guess at the structure, which DFT may not use (28 atoms): 14 s on 4 vCPUs (AMD EPYC).", "r²SCAN single point (28 atoms, 20 k-points, spin-polarised): 54 s on 4 vCPUs (Intel Xeon).", "r²SCAN single point, 4 runs (28 atoms): from 5 s (96 k-points, light settings) to 35 s (96 k-points, spin-polarised, light settings) on 16 vCPUs, summing to 82 s.", "r²SCAN relaxation (28 atoms, 90 k-points, 8 steps): 77 s on 16 vCPUs (Intel Xeon).", "r²SCAN single point with band energies (28 atoms, 160 k-points, bands at 112 k-points): 51 s on 16 vCPUs (Intel Xeon).", "Together these used 61 vCPU-minutes."]}}